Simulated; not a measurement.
{"subject": "Segregation of Mo in place of Ti to the coincidence interface of C54 TiSi2(001) with Si-terminated 3C-SiC(111)", "series": ["Guests in place of Ti at the coincidence interface of C54 TiSi2(001) with Si-terminated 3C-SiC(111), in which the guest changes", "Mo in place of Ti at the interfaces of TiSi2 (C54), in which the other material or the faces that meet changes"], "method": "Plane-wave PAW r²SCAN, at a cutoff of 450 eV, with no spin–orbit coupling, zero-point energy or entropy. The periodic cell has 119 sites and one guest for every 0.59 nm² of the interface, 8.2 Å from its images. Its size is fixed, and its second interface, whose atoms are held, is 14.9 Å away across the TiSi2. The learned potential PET-MAD proposed forms at the interface from 38 starts. r²SCAN relaxed 6 of those forms, mostly the likeliest to be lowest. The perfect crystal, in a cell of 96 sites, was searched likewise. Throughout, the perfect crystal included, the guest replaces one Ti atom. It may prefer another sort of site, which isn't compared here. A guest beside a vacancy wasn't tried, and a large one may lie lower there. Nor was it tried on the sites of the SiC or inside that, where it may lie lower. Relaxations ran to 0.015 eV/Å, looser than the program's default, on 6 k-points with a Gaussian smearing of 0.25 eV. Each energy is a single point on 39 k-points, at a smearing of 0.15 eV, with a search for lower electronic states, extrapolated to no smearing. In those the program solves a few k-points and interpolates to the rest, which isn't its default, and the search's trials take a coarser mesh. The other cells' meshes are about as dense. The other methods are such single points on r²SCAN's lowest structures, scaled to their own volume of TiSi2: PBEsol (390 eV, lengths × 0.996) and RPBE (390 eV, lengths × 1.0114). Neighbours are an element's atoms up to 1.25 times as far as its nearest. A segregation energy is a form's energy less that of the guest's lowest form in the perfect crystal, so a negative one means that the interface binds it. Whether the guest would dissolve or precipitate isn't tested.", "known_errors": "In our tests on 6 cases at interfaces, twice the area moved the lowest segregation energy by 0.04 eV on average (8% of the mean size, and at most 0.11 eV), and the change in the work of separation by 0.07 eV on average (8% of the mean size, and at most 0.18 eV). Harder searches on other potentials found a form over 0.05 eV lower, in the bulk or at the interface, in none of 20 random cases, and on the faces in 4 of 20. None of those tests had a compound wire or SiO2. ", "lab_check": "Too few measurements could be compared to pass or fail our segregation energies at interfaces. Against the only one, a loosely measured enthalpy at Al's interface with Al₂O₃, r²SCAN bound the guest too weakly, by 57% of the measured size.", "clean_interface": {"method": "r²SCAN", "surface_cells_of_wire_and_partner": [3, 7], "angle_between_their_shortest_lattice_vectors_deg": 10.7, "wire_strain_percent": 0, "partner_principal_strains_percent": [1.6, 1.0], "wire_thickness_A": 14.9, "partner_thickness_A": 10.3, "wire_atoms_in_a_full_layer": 9, "wire_atoms_added_at_the_interface": 0, "wires_outer_layers": [{"atoms": 9, "spacing_from_the_partners_first_layer_A": 2.26}], "pairs_across_the_interface": {"Si-C": {"shortest_A": 3.11}, "Si-Si": {"shortest_A": 2.36, "within_2.66_A": {"pairs_per_nm2": 10.2, "mean_A": 2.51}}, "Ti-C": {"shortest_A": 2.49, "within_2.83_A": {"pairs_per_nm2": 3.4, "mean_A": 2.57}}, "Ti-Si": {"shortest_A": 2.61, "within_3.25_A": {"pairs_per_nm2": 15.3, "mean_A": 2.81}}}, "work_of_separation_J_m2": 2.83, "parted_face": "The faces keep the interface's own arrangement or number of atoms, so they aren't both perfect.", "work_of_adhesion_against_a_perfect_face_J_m2": 2.8, "work_of_parting_one_layer_within_the_wire_J_m2": 2.85, "found_by": "learned potentials' searches over translations and the number of the wire's formula units, with the lowest forms relaxed in r²SCAN. The orientation and termination were chosen, and the interface was kept sharp.", "antisites": "The clean interface already has Ti on a site of the crystal's Si (0.8 Å from the plane) and Si on a site of the crystal's Ti (1.4 Å from the plane). Sites here are named by their atoms in the clean cell. So a guest or vacancy in such an atom's place is really on the other sublattice, and its binding includes that antisite's removal, while the other element in its place restores the crystal's order."}, "in_the_perfect_crystal": [{"form": "in place of Ti", "r²SCAN": {"site_without_the_guest": {"neighbours": "10 Si at a mean 2.67 Å and 4 Ti at a mean 3.19 Å", "Voronoi_volume_A3": 14.0}, "guest_to_neighbours_A": {"Si": [2.55, 2.55, 2.55, 2.55, 2.74, 2.74, 2.75, 2.75, 2.77, 2.77], "Ti": [3.19, 3.19, 3.2, 3.2]}, "guest_Voronoi_volume_A3": 14.1, "largest_move_of_the_host_A": 0.03, "guest_Bader_charge_e": 0.22}}], "at_the_interface": [{"form": "in place of Ti, 3.4 Å from the plane", "such_places_per_nm2": 1.7, "r²SCAN": {"site_without_the_guest": {"neighbours": "9 Si at a mean 2.66 Å and 4 Ti at a mean 3.15 Å", "Voronoi_volume_A3": 14.3}, "guest_to_neighbours_A": {"Si": [2.48, 2.49, 2.5, 2.64, 2.67, 2.68, 2.7, 2.74, 2.8], "Ti": [2.92, 3.09, 3.14, 3.37]}, "guest_Voronoi_volume_A3": 14.0, "largest_move_of_the_host_A": 0.32, "guest_Bader_charge_e": 0.11, "segregation_energy_eV": 0.07}}, {"form": "in place of Ti, 1.2 Å from the plane", "such_places_per_nm2": 1.7, "r²SCAN": {"site_without_the_guest": {"neighbours": "9 Si at a mean 2.66 Å, 3 Ti at a mean 3.15 Å and 3 C at a mean 3.53 Å", "Voronoi_volume_A3": 14.4}, "guest_to_neighbours_A": {"Si": [2.48, 2.5, 2.53, 2.61, 2.61, 2.62, 2.69, 2.72, 2.94], "Ti": [3.11, 3.16, 3.17]}, "guest_Voronoi_volume_A3": 14.1, "largest_move_of_the_host_A": 0.1, "guest_Bader_charge_e": 0.1, "segregation_energy_eV": 0.08}}, {"form": "in place of Ti, 3.3 Å from the plane (the tightest site)", "such_places_per_nm2": 1.7, "r²SCAN": {"site_without_the_guest": {"neighbours": "10 Si at a mean 2.66 Å and 4 Ti at a mean 3.19 Å", "Voronoi_volume_A3": 13.9}, "guest_to_neighbours_A": {"Si": [2.52, 2.54, 2.54, 2.54, 2.62, 2.69, 2.71, 2.73, 2.8, 2.82], "Ti": [3.11, 3.21, 3.22, 3.24]}, "guest_Voronoi_volume_A3": 13.8, "largest_move_of_the_host_A": 0.11, "guest_Bader_charge_e": 0.2, "segregation_energy_eV": 0.28}}, {"form": "in place of Ti, 3.2 Å from the plane (the roomiest site)", "such_places_per_nm2": 1.7, "r²SCAN": {"site_without_the_guest": {"neighbours": "11 Si at a mean 2.72 Å and 3 Ti at a mean 3.22 Å", "Voronoi_volume_A3": 14.5}, "guest_to_neighbours_A": {"Si": [2.58, 2.62, 2.63, 2.67, 2.68, 2.72, 2.74, 2.77, 2.82, 2.82, 2.83], "Ti": [3.21, 3.23, 3.27]}, "guest_Voronoi_volume_A3": 14.4, "largest_move_of_the_host_A": 0.06, "guest_Bader_charge_e": 0.32, "segregation_energy_eV": 0.46}}, {"form": "in place of Ti, 1.0 Å from the plane", "such_places_per_nm2": 1.7, "r²SCAN": {"site_without_the_guest": {"neighbours": "10 Si at a mean 2.69 Å, 1 C at a mean 2.65 Å and 3 Ti at a mean 3.31 Å", "Voronoi_volume_A3": 14.4}, "guest_off_that_site_A": 0.45, "guest_to_neighbours_A": {"Si": [2.43, 2.48, 2.52, 2.59, 2.6, 2.61, 2.67, 2.88, 2.93], "Ti": [3.07, 3.17, 3.31], "C": [3.18]}, "guest_Voronoi_volume_A3": 14.3, "largest_move_of_the_host_A": 0.24, "guest_Bader_charge_e": 0.13, "segregation_energy_eV": 0.64}}, {"form": "in place of Ti, 0.8 Å from the plane", "such_places_per_nm2": 1.7, "r²SCAN": {"site_without_the_guest": {"neighbours": "1 C at a mean 2.49 Å, 9 Si at a mean 2.70 Å and 3 Ti at a mean 3.08 Å", "Voronoi_volume_A3": 14.5}, "guest_to_neighbours_A": {"C": [2.43], "Si": [2.55, 2.55, 2.57, 2.58, 2.6, 2.66, 2.67, 2.95, 3.15], "Ti": [2.89, 3.25, 3.27]}, "guest_Voronoi_volume_A3": 14.2, "largest_move_of_the_host_A": 0.17, "guest_Bader_charge_e": 0.23, "segregation_energy_eV": 0.75}}], "lowest_form": {"segregation_energy_eV": {"r²SCAN": 0.07, "PBEsol": 0.04, "RPBE": 0.01}, "agreement": "In r²SCAN the guest prefers the bulk. In PBEsol and RPBE the value is within 0.05 eV of zero. They span 0.06 eV, or 86% of the largest."}, "cohesion": {"method": "The cell is parted between its two materials by 13 Å of vacuum, with a dipole correction, and relaxed. The change in the work of separation is the guest's energy on the faces less that in its lowest form at the interface (Rice and Wang's measure), so a positive one strengthens it and a negative one embrittles it. This is ideal brittle parting, with no plasticity, and it matters only as far as the guest gathers there. r²SCAN relaxed 5 of the potential's forms on the faces. The two materials stay joined at the cell's second interface.", "lab_check": "This sort missed its lab check, of the sign of a guest's effect on adhesion. With the guest in the lowest form that counted on either face, r²SCAN (in some cases r²SCAN+rVV10) had the right sign in 12 of 13 cases where it lowers a measured adhesion, and in 6 of 11 where it raises one (3 of 11 before we found values on oxides' faces unsound, and stopped counting them). With the guest kept on the wire's face those were 9 of 13 and 9 of 11. Most of the measurements are loose, and a bare face can be far more reactive than a real one.", "doubts": ["Some of these results are doubtful; see the notes after them."], "with_the_guest_on_the_face_of_the_wire": {"form": "in place of Ti, 2.7 Å beneath the outermost plane of the face of TiSi2", "r²SCAN": {"site_without_the_guest": {"neighbours": "9 Si at a mean 2.70 Å and 4 Ti at a mean 3.04 Å", "Voronoi_volume_A3": 14.6}, "guest_to_neighbours_A": {"Si": [2.49, 2.5, 2.63, 2.66, 2.7, 2.71, 2.74, 2.75, 2.87], "Ti": [2.69, 3.13, 3.13, 3.27]}, "guest_Voronoi_volume_A3": 14.2, "largest_move_of_the_host_A": 0.21, "guest_Bader_charge_e": 0.1, "change_in_work_function_eV": 0.01, "segregation_energy_eV": 0.17}, "change_in_work_of_separation_eV_per_guest": {"r²SCAN": 0.11, "PBEsol": 0.08, "RPBE": 0.11}, "at_this_coverage": {"r²SCAN": {"J_m2": 0.03, "percent_of_the_clean_work": 1.1}}, "agreement": "The methods agree on the sign. In r²SCAN, PBEsol and RPBE it raises the work of this parting, which may not be the easiest. They span 0.03 eV, or 27% of the largest."}, "with_the_guest_on_the_face_of_the_other_material": "No form there counted, so there's no value, though that parting may be the easier one.", "notes_on_the_results": {"doubts": ["In r²SCAN, PBEsol and RPBE, on the faces, the cell without the guest is magnetic, and the guest can change its moments."]}}, "structure": {"about": "The lowest form at the interface, relaxed in r²SCAN, in Å, from the guest outwards. The interface is normal to z.", "cell": [[7.115, 4.132, 0.0], [-7.158, 4.132, 0.0], [-0.29, -1.287, 25.18]], "atoms": "Mo 0.00 0.00 0.00; Si -1.26 0.65 -2.03; Si 1.28 -0.68 -2.02; Si -0.03 1.24 2.17; Si 2.28 -1.30 0.29; Si -2.31 1.33 0.16; Si -0.01 2.68 0.06; Si 0.05 -2.69 0.21; Si 2.38 1.35 0.06; Si -2.40 -1.43 0.20; Ti 0.65 -1.25 2.55; Ti -1.16 -2.08 -1.98; Ti 1.20 2.06 -2.05; Ti -2.36 -0.08 2.40; Si 3.05 0.05 2.21; Si -1.73 -2.56 2.27; Si -2.05 2.59 2.33; Si -3.51 -0.70 -2.00; Si 3.55 0.63 -1.99; Si -1.18 3.45 -1.98; Si -1.13 -0.71 -4.12; Si 1.20 0.65 -4.14; Si -0.64 0.21 4.51; Ti -3.60 2.05 -1.91; Ti -4.73 -0.05 0.14; Ti -1.15 2.06 -4.13; Ti 4.78 -0.02 0.24; Ti 1.24 -2.09 -4.14; Si 2.46 -0.43 4.55; C 0.70 -1.05 5.05; Si -4.61 1.15 2.37; Si 1.37 2.57 4.54; Si -4.70 -1.48 2.26; Si 0.33 -2.91 4.56; Si -3.59 0.66 -4.10; Si 3.66 -0.71 -4.10; Si 1.25 3.47 -4.14; C -0.32 1.94 5.21; C -2.37 -0.42 5.09; Si -2.67 -2.24 4.52; Ti 3.59 2.05 -4.14; C 2.72 1.35 5.16; Si -3.79 0.79 4.62; Si -5.99 0.67 -1.98; Si 0.03 -1.38 -6.24; Si 0.09 1.36 -6.25; C -1.36 -3.40 5.26; C 3.75 -1.61 5.26; Ti -2.35 0.01 -6.23; Ti 2.43 -0.02 -6.24; Si 0.68 -1.03 7.02; Si 5.44 -1.03 4.61; Si -2.40 2.72 -6.24; Si 2.37 2.73 -6.30; Si 5.95 0.65 -4.12; Ti -6.99 -0.14 2.21; Si -0.35 1.93 7.09; Si -2.38 -0.43 7.04; Ti 0.03 4.08 -6.26; C -5.43 0.15 5.28; Si 2.71 1.34 7.07; C 1.00 0.73 7.67; C -1.02 -1.60 7.67; Si -4.68 1.36 -6.29; Si 4.81 1.34 -6.24; Si -1.36 -3.39 7.12; C -2.06 1.33 7.70; Si 3.73 -1.61 7.12; C 2.03 -2.19 7.71; Ti -0.01 0.00 -8.43; C -0.04 3.70 7.73; Si 0.13 -2.73 -8.27; Si -2.36 -1.44 -8.27; C 4.06 0.16 7.73; C -4.08 -1.02 7.69; Si 2.41 -1.41 -8.36; Si 0.04 2.62 -8.42; Si -2.27 1.45 -8.40; Si 2.48 1.37 -8.38; Si -5.45 0.16 7.13; Si 0.99 0.74 9.58; Ti -4.69 -0.02 -8.54; Ti 4.91 -0.05 -8.42; Si -1.03 -1.60 9.58; Si -2.06 1.33 9.59; Si 2.01 -2.19 9.59; C -0.70 0.15 10.23; Si 4.06 0.17 9.61; Si -4.10 -1.03 9.58; C 2.35 -0.42 10.21; C 1.31 2.51 10.19; C 0.33 -2.78 10.20; Si 1.26 -0.54 -10.51; Ti -1.10 -2.09 -10.37; Si -0.01 -4.56 9.61; Si -1.68 0.39 -10.51; C -2.74 -2.18 10.20; C -3.77 0.75 10.20; Ti 1.32 1.96 -10.68; Si -0.51 3.71 -10.50; Si 3.71 0.50 -10.52; Si -3.52 -1.21 -10.59; Ti -3.55 2.11 -10.58; C 5.41 -1.04 10.23; Si -0.72 0.15 12.14; Si -5.83 1.19 -10.62; Si 2.35 -0.42 12.09; Si 1.31 2.53 12.07; Si 0.30 -2.79 12.10; C 0.97 0.26 -12.41; Si -2.73 -2.20 12.10; C -2.12 0.89 -12.41; Si -3.79 0.76 12.06; C -1.10 -2.08 -12.55; C -0.10 3.19 -12.41; C 3.97 -0.31 -12.41; C 2.94 2.68 -12.48; Si 5.40 -1.00 12.14; C -5.18 1.42 -12.48"}, "run_times": ["relaxations with the learned potential PET-MAD, which propose the guest's sites, 3 runs (96 to 119 atoms): 57 to 133 s each on 16 vCPUs (AMD EPYC, Intel Xeon).", "r²SCAN relaxation, 20 runs (96 to 119 atoms): 79 to 1,169 s each on 8 vCPUs (AMD EPYC, AMD EPYC 9755, Intel Xeon, Intel Xeon 6975P-C).", "r²SCAN single point, with a search for lower electronic states, in the DFT code, 9 runs (96 to 119 atoms): 330 to 600 s each on 8 vCPUs (AMD EPYC, AMD EPYC 9755).", "PBEsol stresses of the perfect crystal, for its lattice, in the DFT code (6 atoms): 76 s on 16 vCPUs (AMD EPYC).", "PBEsol single point, with a search for lower electronic states, in the DFT code, 4 runs (96 to 119 atoms): 138 to 325 s each on 8 vCPUs (AMD EPYC, AMD EPYC 9755).", "RPBE stresses of the perfect crystal, for its lattice, in the DFT code (6 atoms): 59 s on 16 vCPUs (AMD EPYC).", "RPBE single point, with a search for lower electronic states, in the DFT code, 4 runs (96 to 119 atoms): 125 to 303 s each on 8 vCPUs (AMD EPYC, AMD EPYC 9755, Intel Xeon).", "r²SCAN single point, with a search for lower electronic states, in the DFT code (119 atoms): 1,363 s on 16 vCPUs (AMD EPYC).", "r²SCAN single point, with a search for lower electronic states, in the DFT code, 5 runs (119 atoms): 57 to 65 s each on one H100.", "PBEsol single point, with a search for lower electronic states, in the DFT code, 2 runs (119 atoms): 32 to 43 s each on one H100.", "RPBE single point, with a search for lower electronic states, in the DFT code, 2 runs (119 atoms): 35 to 48 s each on one H100."]}